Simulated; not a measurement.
{"formula": "Rb2Pa2S5", "space_group": "Cmce", "property": "orbital make-up of the electronic states", "method": {"name": "r²SCAN+rVV10, with Löwdin's projections of the states", "program": "our DFT code", "known_error": "In our tests on 61 crystals, our DFT code and VASP agreed within 0.05 eV on a centre and 1 point on a share nine times in ten, but another choice of orbitals often changes a share by 10 to 60% of itself, and typically moves a centre by 0.1 eV, or by 0.3 for an early metal's d and 0.7 for a metal's p."}, "notes": ["Our DFT code projects the states on free atoms' orbitals, made orthogonal by Löwdin's method, and our own script averages over energy, so counts and shares are approximate.", "A shell's centre is the mean energy of the middle 80% of its filled states, over all its element's atoms, and its marks are the means around their 10% and 90% points. Its count includes its share of the bonds, so a formally empty shell has one too.", "Energies are from the valence-band top, and states are counted down to −12 eV, or −17 for Rb 4p, Pa 6d and S 3p. A shell may have gaps between its marks, so its centre is a mean and needn't be a level. Weight in a distant band can pull a mark far out, and the centre too.", "In reality the 5f states of Pa are much changed by spin–orbit coupling and by correlation, which are left out, so their figures are only a rough guide.", "The shares of the highest filled and the lowest empty state are means over any states that are degenerate with them. Those within 0.3 eV can differ, since a flatter band nearby can outweigh that state.", "The rest of the states lies in shells that aren't named, such as most elements' outer s, or in no orbital, as between the atoms. Most metals' empty p shells aren't projected on, so their neighbours' counts and shares take in part of that weight.", "The d shell of Pa is wide enough to take in part of the neighbours' states, so its weight in the filled states can be too high.", "These states are calculated without spin–orbit coupling, which would split Rb 4p.", "The remaining notes are on the crystal's structure and ground state.", "Few compounds of Pa have been made, so a missing competing phase is likelier than usual.", "A partly filled 5f shell has several states in r²SCAN, and a calculation can end in one that is up to 0.1 eV per atom above the lowest, with another gap and another ranking of the magnetic orders.", "r²SCAN puts the filled 5f levels of protactinium too high and the empty ones too low, so the real gap may be much wider than r²SCAN's.", "The ground state's two gaps alone don't show whether spin–orbit coupling has inverted the bands.", "r²SCAN+rVV10 can choose the wrong magnetic order, or give one to a crystal that really has none."], "caution": "The crystal's structure or ground state is in some doubt; see the notes after the results.", "structure": {"cell": {"a": 15.939, "b": 7.631, "c": 7.634}, "sites": [["Rb", "8d", 0.2085, 0, 0], ["Pa", "8f", 0, 0.1599, 0.3401], ["S", "4a", 0, 0, 0], ["S", "16g", 0.1087, 0.146, 0.6458]], "relaxed_in": "r²SCAN+rVV10", "starting_structure": "a calculated one from the Alexandria database"}, "values": {"filled_shells": {"Rb 4p": {"electrons_per_atom": 6.0, "centre_eV": -12.16, "lower_mark_eV": -12.7, "upper_mark_eV": -12.0}, "Pa 6d": {"electrons_per_atom": 2.5, "centre_eV": null, "lower_mark_eV": null, "upper_mark_eV": -2.4}, "Pa 5f": {"electrons_per_atom": 1.7, "centre_eV": -1.88, "lower_mark_eV": -4.2, "upper_mark_eV": -0.1}, "S 3p": {"electrons_per_atom": 4.6, "centre_eV": -3.72, "lower_mark_eV": -5.3, "upper_mark_eV": -2.3}}, "shares_within_0.3_eV_of_the_valence_band_top_percent": {"Pa 5f": 89, "Pa 6d": 6, "S 3p": 3, "the rest": 2}, "shares_within_0.3_eV_of_the_conduction_band_bottom_percent": {"Pa 5f": 81, "Pa 6d": 10, "S 3p": 5, "the rest": 3}, "shares_of_the_highest_filled_state_percent": {"Pa 5f": 93, "Pa 6d": 3, "S 3p": 3, "the rest": 1}, "shares_of_the_lowest_empty_state_percent": {"Pa 5f": 79, "Pa 6d": 10, "S 3p": 6, "the rest": 4}, "other_spins_edge_below_the_valence_band_top_eV": 1.7, "other_spins_edge_above_the_conduction_band_bottom_eV": 0.04, "top_and_bottom_have_opposite_spins": false}, "ground_state": {"method": "r²SCAN+rVV10", "program": "our DFT code", "energy_above_hull_meV_per_atom": 0, "magnetic_order": "ferromagnetic", "kind_of_order_is_decided_in_this_method": false}, "notes_on_the_results": {"notes": ["Part of Pa 6d lies far down, among the s bands, which pull its lower mark down to −13.5 eV, and can pull its centre too, which comes out at −5.80 eV, so neither is given as a value.", "The highest energy at which Rb 4p holds most of the states is −11.78 eV, and the next band begins 5.65 eV above that.", "The remaining notes are on the crystal's structure and ground state.", "The ground state's moments on protactinium are the spins alone, without the orbital moments that spin–orbit coupling brings. The real moments on protactinium, and their order, may be quite different, or they may vanish.", "The magnetic order is undecided, since the lowest states are too close to rank with confidence."]}, "run_times": {"this_property": ["Our DFT code, r²SCAN+rVV10 single point with density of states (18 atoms, 100 k-points, 8×8×8 k-mesh for the density of states, spin-polarised): 81 s on 16 vCPUs (AMD EPYC)."]}}